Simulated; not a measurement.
{"formula": "Sn(CH3)2(SCN)2", "space_group": "Pmmn", "property": "Mössbauer parameters", "of": {"nucleus": "119Sn"}, "method": {"name": "r²SCAN+rVV10", "program": "dft", "known_error": "In our tests its isomer shifts missed 27 measured ones by 0.12 mm/s on average, and its splittings were typically a quarter off, and too large for tin(II)."}, "notes": ["The parameters are for atoms at rest. Velocities are for the γ ray of 23.87 keV. The splitting has the sign of eQVzz, for the excited level's tabulated quadrupole moment Q of −132 mb (Stone, IAEA, INDC(NDS)-0833, 2021).", "The isomer shift is against CaSnO₃ or SnO₂, from the density at the nucleus by a straight line that is fitted to the measured shifts of 27 sites. How well it ranks similar crystals hasn't been tested.", "Spin–orbit coupling is left out, which can move the gradients at and beside Sn. In our tests it moved some heavy elements' by next to nothing, and Bi's in Bi₂Se₃ by over half.", "The remaining notes are on the crystal's structure and ground state.", "In a crystal of molecules, the gap in r²SCAN+rVV10 was typically 35 to 45% narrower than by G₀W₀ in our tests."], "structure": {"origin_choice": 2, "cell": {"a": 7.629, "b": 9.46, "c": 5.599}, "sites": [["Sn", "2a", 0.25, 0.25, 0.0573], ["C", "4e", 0.25, 0.0416, 0.5919], ["C", "4f", 0.5153, 0.25, 0.1633], ["N", "4e", 0.25, 0.0951, 0.7819], ["H", "4f", 0.5247, 0.25, 0.3573], ["H", "8g", 0.0751, 0.6549, 0.9097], ["S", "4e", 0.25, 0.535, 0.3363]], "relaxed_in": "r²SCAN+rVV10", "starting_structure": "a measured one from the Crystallography Open Database"}, "values": {"sites": {"Sn": {"isomer_shift_mm_per_s": 1.4, "quadrupole_splitting_mm_per_s": 4.18, "Vzz_1e21_V_per_m2": -49.4, "asymmetry": 0.36, "Vzz_axis": "along a"}}}, "ground_state": {"method": "r²SCAN+rVV10", "program": "dft", "energy_above_hull_meV_per_atom": 285, "magnetic_order": "none"}, "notes_on_the_results": {"notes": ["By Löwdin's projections, Sn's valence shell holds 1.06 s and 1.63 p electrons, of which the p orbital along the axis of Vzz holds 0.67 electrons, and the two across it 0.48 each on average. These counts move charge from anions to cations, so they compare only between sites with like neighbours, and to about 0.03 electron. In our tests an imbalance of under 0.2 electron followed the gradient poorly. In a few test crystals an s electron was worth about +3.6 mm/s of shift, and a p electron −0.4."]}, "run_times": {"this_property": ["r²SCAN+rVV10 single point with electric field gradients (30 atoms, 90 k-points): 11 s on 16 vCPUs (Intel Xeon).", "r²SCAN+rVV10 single point (30 atoms, 90 k-points): 14 s on 16 vCPUs (Intel Xeon).", "Together these used 6.7 vCPU-minutes."]}}